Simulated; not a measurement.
{"formula": "ThMgIr2H6", "space_group": "R-3m", "property": "refractive index and optical absorption", "method": {"name": "r²SCAN by independent particles, moved to HSE06's gap, without excitons, local fields, phonons or spin–orbit coupling", "program": "dft", "known_error": "In our tests on 54 crystals with direct gaps over 1.2 eV, it missed the refractive index measured below the gap by 3% on average, while Abbe numbers were about a quarter too high, and absorption near the edge was often only half the measured."}, "notes": ["If p, d or f levels of Ir form a band edge, spin–orbit coupling mixes them, which can brighten a weak or forbidden transition, though not one that parity forbids.", "The onsets share the error of HSE06's gap. In our tests on nine compounds of Pd, Pt or Ir without moments, none an oxide, fluoride or chloride, HSE06 missed the measured gap by 0.3 eV on average, either way.", "Coordinates of k are in the reciprocal axes of the conventional cell.", "The remaining notes are on the crystal's structure and ground state.", "With spin–orbit coupling a gap in r²SCAN is usually too narrow, so it needn't be nearer the real one than the gap without."], "caution": "Some of these results are doubtful; see the notes after them.", "structure": {"cell": {"a": 4.582, "c": 15.84}, "sites": [["Th", "3a", 0, 0, 0], ["Mg", "3b", 0, 0, 0.5], ["Ir", "6c", 0, 0, 0.2128], ["H", "18h", 0.1612, 0.8388, 0.396]], "relaxed_in": "r²SCAN", "starting_structure": "a calculated one from the Alexandria database"}, "values": {"refractive_index_at_long_wavelengths": 3.57, "electronic_permittivity": 12.8, "refractive_index_at_589_nm": 4.82, "refractive_index_at_589_nm_by_polarisation": {"across c": 5.04, "along c": 4.36}, "birefringence_at_long_wavelengths": 0.102, "birefringence_at_589_nm": 0.682, "abbe_number": null, "onset_of_direct_absorption_at_1_per_μm_eV": 1.94, "onset_above_band_gap_eV": 0.92, "onset_of_direct_absorption_at_10_per_μm_eV": 1.99, "direct_absorption_at_589_nm_per_μm": 17, "efficiency_of_an_ideal_solar_cell_0.5_μm_thick_by_direct_absorption_percent": 10.3}, "ground_state": {"method": "r²SCAN", "program": "dft", "energy_above_hull_meV_per_atom": 0, "magnetic_order": "none"}, "notes_on_the_results": {"notes": ["Every transition is moved up by 0.40 eV, which makes the least direct gap 1.94 eV, as in HSE06. The band gap in HSE06 is 1.01 eV, and without phonons nothing is absorbed between the two.", "The transition across r²SCAN's least direct gap, at a point near k = (0.02, 0.05, 1.48), is weak: its Kane energy 2|p|²/m is 0.64 eV, as a mean over polarisations (0.94 across c and 0.04 along c). The first transition at that point whose mean Kane energy is 1 eV or more lies 0.10 eV higher. But absorption is strong just above that gap, so the transition across the least direct gap doesn't describe the edge.", "Up to 9 eV, the mean ε₂, smoothed by 0.1 eV, has peaks of 20 at 2.6 eV and 7.8 at 8.2 eV.", "Light of 589 nm lies above the direct gap, so the index there is the real part of a complex one, which we haven't tested and which can change fast with the wavelength. The mean index doesn't rise from 656 nm to 486, where it is 4.66 and 4.40, so it has no Abbe number.", "Sunlight (AM1.5G) offers 47.4 mA/cm² above the band gap of 1.01 eV, of which a film 500 nm thick on a mirror, with no reflection at its front, absorbs 16.1 by direct transitions. With only the radiative loss of a perfect absorber with that gap, a film's efficiency would be 10.3%. With so indirect a gap a real film also absorbs with a phonon's help, as silicon does, and could be far more efficient.", "Spin–orbit coupling, which is left out, narrows the least direct gap by 0.45 eV, and may move the onsets by as much. A solar cell's efficiency could be far from this one.", "The remaining notes are on the crystal's structure and ground state.", "At its size, the gap in r²SCAN is typically 20 to 40% too narrow, by our tests, and can be under half the real one."]}, "run_times": {"this_property": ["HSE06 single point with band energies (10 atoms, 196 k-points, bands at 5 k-points): 19 s on 16 vCPUs (Intel Xeon).", "HSE06 single point (10 atoms, 196 k-points): 11 s on 16 vCPUs (AMD EPYC).", "r²SCAN single point with independent-particle optics (10 atoms, 432 k-points, 78 bands, k·p interpolation between the k-points): 45 s on 4 vCPUs (Intel Xeon).", "r²SCAN single point with independent-particle optics (10 atoms, 432 k-points, 1 k-point for the optics, 36 empty bands): 12 s on 4 vCPUs (Intel Xeon).", "Together these used 12 vCPU-minutes."]}}